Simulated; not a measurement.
{"formula": "Ba2TiTe4", "space_group": "P2_1/m", "property": "effective masses", "method": {"name": "r²SCAN+rVV10 without spin–orbit coupling or phonons, as the bare bands' conductivity masses, averaged over each edge's carriers at 300 K", "program": "The DFT code and BoltzTraP2 26.3.1", "known_error": "In our tests against HSE06 with spin–orbit coupling, r²SCAN's mean masses were 8% off for the electrons of 12 semiconductors and 13% off for the holes of nine, which were mostly too light."}, "notes": ["A carrier's mass is the harmonic mean over directions.", "The distance to the next band is the least at one k-point, among the states within 0.1 eV of the edge.", "Spin–orbit coupling on its heavy atoms can change the masses markedly.", "Coordinates of k are in the reciprocal axes of the conventional cell.", "The remaining notes are on the crystal's structure and ground state.", "The gap in r²SCAN+rVV10 is typically 20 to 30% too narrow, by our tests."], "caution": "Some of these results are doubtful; see the notes after them.", "values": {"electron_mass_mₑ": 1.8, "electron_masses_by_direction_mₑ": {"along b": 1.1, "at 17° from c": 1.6, "at 17° from the normal to the bc plane": 7.5}, "electron_density_of_states_mass_mₑ": 3.2, "effective_density_of_conduction_states_at_300_K_per_cm3": 1.4e+20, "conduction_bottom_at": "near k = (0.27, 0, 0.09)", "distance_to_the_next_conduction_band_eV": 0.05, "hole_mass_mₑ": 0.75, "hole_masses_by_direction_mₑ": {"along b": 0.31, "at 19° from [10−1]": 1.5, "at 3° from [101]": 6.5}, "hole_density_of_states_mass_mₑ": 2.2, "effective_density_of_valence_states_at_300_K_per_cm3": 8.2e+19, "valence_top_at": "near k = (0.43, 0, 0.22)", "distance_to_the_next_valence_band_eV": 0.0}, "structure": {"cell": {"a": 7.553, "b": 7.524, "c": 9.801, "beta": 108.8}, "sites": [["Ba", "2e", 0.2127, 0.25, 0.0433], ["Ba", "2e", 0.2809, 0.25, 0.5777], ["Ti", "2e", 0.7862, 0.25, 0.205], ["Te", "2e", 0.5793, 0.25, 0.3711], ["Te", "2e", 0.6183, 0.25, 0.9287], ["Te", "4f", 0.0209, 0.5102, 0.2729]], "relaxed_in": "r²SCAN+rVV10", "starting_structure": "a calculated one from the Alexandria database"}, "ground_state": {"method": "r²SCAN+rVV10", "program": "dft", "energy_above_hull_meV_per_atom": 36, "magnetic_order": "none"}, "notes_on_the_results": {"notes": ["HSE06 puts the conduction bottom near k = (0.36, 0, 0.11), so the electrons' masses may differ from these.", "HSE06 puts the valence top near k = (0.36, 0, 0.11), so the holes' masses may differ from these."]}, "run_times": {"this_property": ["r²SCAN+rVV10 single point with band energies, 6 runs (14 atoms, 3×3×3 k-mesh): from 11 s (bands at 35 k-points) to 45 s (bands at 320 k-points) on 16 vCPUs (AMD EPYC), summing to 2.9 min.", "r²SCAN+rVV10 single point with band energies (14 atoms, 3×3×3 k-mesh, bands at 2 k-points): 18 s on 4 vCPUs (AMD EPYC).", "BoltzTraP2, band interpolation and Boltzmann transport (14 atoms, 10 bands, 730 irreducible k-points): 16 s on 4 vCPUs (AMD EPYC).", "Together these used 48 vCPU-minutes."]}}